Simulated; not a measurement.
{"film": "CoSi2", "face": "CoSi₂(111)", "precursor": "CoCp(CO)2", "co_reactants": ["SiHCl3", "H2"], "abbreviations": {"CpH": "cyclopentadiene, C5H6", "Cp": "cyclopentadienyl, C5H5"}, "about": "A calculated cycle of thermal atomic layer deposition (ALD), in growth on one face of the film itself, so it says nothing of nucleation on another material. Its values are calculated, and use a measurement only where they say so. The precursor and the process may never have been tried, and volatility wasn't calculated. * marks an adsorbed species, (g) a gas and (s) a solid. Formulas show which atoms are joined, and no multiple bonds.", "caveat": "In rev-vdW-DF2's tests of this slab with Cl, CO and an adatom, a finer k-mesh than the energies' moved an energy of adsorption by up to 0.02 eV (1.6%), a wider cell (where the site was the same) by 0.01 eV (1.2%), and more held layers by 0.09 eV (7.5%), where the percentages are of those energies' mean size.", "series": ["Thermal ALD on CoSi₂(111) with SiHCl3 and then H2, in which the metal's precursor changes", "Thermal ALD on CoSi₂(111) from CoCp(CO)2, in which the co-reactant changes", "Thermal ALD from CoCp(CO)2 and SiHCl3 and then H2, in which the film or its face changes"], "conditions": "CoCp(CO)2 at 10 Pa for 2 s, then SiHCl3 at 100 Pa for 10 s, then H2 at 100 Pa for 10 s, each followed by 5 s in vacuum.", "method": {"slab": "The slab was cut from the crystal at rev-vdW-DF2's lattice (a = 5.349 Å), and is 10.7 Å thick, with its lowest 50% of atoms held and Si outermost. In rev-vdW-DF2 it had the lowest surface energy of 18 endings of 9 low-index faces that aren't polar, each in its smallest cell, at chemical potentials midway between those of the film's equilibria with its two neighbouring solids.", "dft": "Plane-wave PAW DFT in our DFT code. Each adsorbed fragment and each step was calculated alone on a slab about 11 to 14 Å wide. Learned potentials proposed poses and paths, and rev-vdW-DF2 gave the structures and the adsorbates' harmonic vibrations. r²SCAN+rVV10, optB88-vdW and RPBE are single points on those. optB88-vdW is close kin to rev-vdW-DF2, so their agreement shows little. RPBE has no dispersion, and can leave a molecule unbound on those structures, which acts as a false barrier to its landing, so its kinetics means little for bulky precursors.", "network": "The steps were listed by rule: the loss of each ligand, the scissions of small fragments, chosen transfers of H and of ligands, and the ways to volatile products. A step outside that list may be faster. A metal complex or silane that any of our cycles doses is taken only in the pose in which it lands, even where a step makes it on the face. Some have a form that is lower by 0.2 to about 2 eV, so such a step can be far too slow. A larger ligand breaks down only by the one or two routes that a rough search with the learned potential PET-MAD found easiest, and takes H in one order. That choice matters: for one Ru precursor, adding other cycles' carbon fragments cut the growth 7 to 600 times, and the precursor's own deposition thousands of times.", "rates": "Harmonic transition-state theory, on the adsorbates' own modes less a saddle's lowest, with those under 50 cm⁻¹ raised to that, and ideal gases with their full entropy. There's no tunnelling, and equivalent paths count once. Diffusion and a molecule's landing in its adsorbed state are assumed to have no barrier. An atom joins or leaves a solid, with no barrier, as a bare adatom. On a flat face a lone one usually lies well above the solid, so the last ligand may leave more easily at a real step or island. A metal atom can also do so with one of the face's O, as at a kink, and in a further run with one halogen. Either can give etching, which may or may not be real. Where DFT's layers of a compound film's own elements, or of Al or Zn, gather into islands, atoms also pass straight between those and the solids, which can speed etching as well as growth, though a step's values are a lone adatom's. Other atoms first have to leave theirs.", "simulation": "Our own mean-field rate equations, with 15 sites a nm² and nothing fitted to measurements, ran from the clean face for up to 100 cycles. Residues can go on building up for thousands, so even a growth that isn't marked as still changing may later fall, or stop. By-products never return, one with a metal, Si or B but no C or H leaves no faster than its vapour pressure in that functional allows (where it isn't also a reactant, and the calculated solids and 100 Pa of O2 can make it up; RPBE's is often many powers of ten above the others', and can give false etching), and the face keeps its structure. In a cycle, residues stay on top and block the face, and a solid that their chemical potentials favour is only noted. The precursor was also run by itself, on the steps that all its cycles on this face share, and once more with its metal's carbides, nitrides, oxides and phosphides free to grow and one atomic layer of the film within reach. Any carbon of its own can also become graphite, with no barrier, in a third such run, and in no other. In those three its own O, and its N except on a nitride, are crowded as its other fragments are. No other solid has a surface of its own, so the model can miss the growth of an oxide that ends a real window. The cycles ended sooner only where they repeated exactly, or were very slow to integrate. Any others are marked as still changing if their deposit varied by over 5% plus 0.005 atoms a nm² in the last 30, unless they swing. A swing's mean can depend on the time steps. The metal and each calculated compound of the film's two elements can grow, with no barrier to nucleation or to mixing, though a bare metal atom reaches a compound only through its pure solid, and one atomic layer of the earlier film can react in each cycle, or in the whole of a reactant's run by itself. Many windows rest on that depth. Si or B that nothing takes up stays adsorbed, so its dose limits itself by assumption. Bare foreign adatoms that are under 1e-20 a site name no solid, unless the face also holds islands of them, or bare carbon chains.", "crowding": "A fragment's binding weakens as in DFT's layers of it, or of one with the same two or more atoms other than H, and steeply beyond the densest, which a small cell can make too sharp for a large ligand. Any other, and NH3, is raised by the layer's spreading pressure times its van der Waals footprint, and if it's volatile by at most its binding. Any attraction in DFT's layers is left out, unless single atoms gather into islands. A gas with a calculated vapour pressure counts as volatile above 1e-4 Pa, a sharp switch that can itself start or stop the growth. Only this cycle's own layers lend their curves, so another cycle on this face may crowd the same fragment differently. A molecule that may lie on top of the layer takes almost no room, so one that evaporates slowly can pile up past a layer. A metal complex's saddle is raised as its reactants are, and any other by the mean of its two sides. There are no hydrogen bonds between unlike species, so NH3 and H2O are hindered too much. In 5678 of our rev-vdW-DF2 calculations of a fragment or a saddle in a layer of another, made after this rule was chosen, the mean rise was 0.52 eV, and 0.80 eV by this rule, whose mean error was 0.50 eV (77% of the rises' mean size). 40% of those layers were of O, CO, Cl or F, and 75% on pure metals. A full layer can jam, since a step's products need their whole size in it, which can give a false lack of growth. Growth can be very sensitive to those sizes: making one residue 7% smaller cut one cycle's a hundredfold, and giving fragments that differ only in H their own sizes, in place of one, moved some onsets by over 200 K, in several functionals alike. The model also assumes that H crowds only H, that bare metal atoms crowd only each other, that a co-reactant's own O, N, halogen, Si, B, Al or Zn species crowd only each other (but for O beside a halide or oxide precursor), and that all the rest crowd each other. In DFT's layers those groups do crowd each other. The assumption stands in for a real layer's defects and for reactions on top of it, so the groups' amounts can add up to more than a real face holds. One further run has a single group. Where a layer was calculated in two cells, and its lone fragment binds more strongly in the wider one than in the narrower, that gain is left out, as is any smaller repulsion."}, "checks_against_measurements": ["This model missed our pass mark against published processes (70% of each outcome right, and temperatures within 50 K, better than guessing their median and 75% in order). So did an earlier version, whose cases guided its changes. It ran at its own doses, on flat faces, and is fitted to no case, but wasn't built blind to any. Growth counted, self-limited or not, at any temperature that the paper tried, unless one foreign solid stayed favoured. The figures are rev-vdW-DF2's. Its new cases are too few for a pass. Of 6 processes that grew the metal, it grew it in 3, but all of those are just old cases with one more dose. In 6 that grew an oxide or a nitride, it grew no metal, but nothing else either. For 7 precursors, its temperatures of decomposition were a mean 219 K from the published ones (42% of the absolute temperature; +162 K with its sign), or 120 K (23%; +40 K) if their carbon can become graphite, against 85 K for guessing their median. Many of the published ones are only upper bounds, and one is disputed. On the old cases, which are no test of the changes, it grew the metal in 19 of the 24 that did (RPBE in 4, and rev-vdW-DF2 in 2 if every adsorbate crowds every other), and wrongly in 3 of the 11 that didn't. It was off by 78 K (16%; +58 K) in 18 lowest reported temperatures of growth, against 47 K for guessing, and by 267 K (50%; +255 K) in 8 of decomposition, or 126 K (24%; +37 K) with graphite, against 86 K. Temperatures outside 50 to 650 °C count as those ends, and without graphite 9 of the 15 precursors didn't decompose below 650 °C. Most of the processes that grew the metal burn the ligands of Ru, Rh or Ir, and none confirms the model's growth from a chloride, or of a silicide or an aluminide.", "Against the tabulated enthalpies of 26 whole reactions of 12 precursors (halides, carbonyls and RuO₄), for each molecule of precursor, the mean absolute error was 1.57 eV (47% of the mean size) in rev-vdW-DF2, 1.59 (47%) in r²SCAN+rVV10, 1.94 (57%) in optB88-vdW and 1.76 (52%) in RPBE. Every one was too far uphill in every method, so the methods' spread doesn't show this error. VASP repeated three of them in all but RPBE, and was a further 0.05 to 0.36 eV uphill (2% to 13% of the error). In rev-vdW-DF2, 93 differences between them of over 0.3 eV (5.1 on average) were 15% off, and 95% had the right sign. So rev-vdW-DF2 missed our pass mark (0.5 eV and 15%). For 3 that burn two precursors' ligands, the mean absolute error was 5.53 eV (8.9% of the mean size) in rev-vdW-DF2, 4.46 (7.1%) in r²SCAN+rVV10, 5.67 (9.1%) in optB88-vdW and 4.88 (7.8%) in RPBE. So rev-vdW-DF2 missed our pass mark (the same).", "Against 15 barriers of small molecules on Ru, Rh, Ir and NiAl, derived from measurements (three are those of functionals that match molecular beams, one of them RPBE), the mean absolute error was 0.41 eV (46% of the mean size) in rev-vdW-DF2, 0.50 (55%) in r²SCAN+rVV10, 0.35 (39%) in optB88-vdW and 0.16 (18%) in RPBE. On average rev-vdW-DF2 put the 7 from the gas 0.56 eV (77%) too low, the 5 splittings on the surface 0.29 eV (31%) too low and the 3 recombinations 0.28 eV (22%) too high. In rev-vdW-DF2, 29 differences between them of over 0.2 eV (0.87 on average) were 58% off, and 86% had the right sign. So rev-vdW-DF2 missed our pass mark (0.2 eV and 25%, with differences under 50% off and 85% right in sign). RPBE met it. Trends between faces are barely tested. No measured case had a halogen, a precursor or a large ligand, or was on Mo or a silicide.", "Against 9 binding energies of H, O and small molecules on Ru, Rh and Ir, derived from measurements, the mean absolute error was 0.33 eV (29% of the mean size) in rev-vdW-DF2, 0.49 (43%) in r²SCAN+rVV10, 0.33 (29%) in optB88-vdW and 0.29 (25%) in RPBE. In rev-vdW-DF2, all of them were too strong. RPBE's error is mostly that of NH₃ and two alkanes, which it binds too weakly or not at all. In rev-vdW-DF2, 7 differences between them of over 0.2 eV (0.61 on average) were 25% off, and 100% had the right sign. So rev-vdW-DF2 missed our pass mark (0.2 eV and 25%, with differences under 50% off and 85% right in sign). Trends between faces are barely tested. No measured case had a halogen, a precursor or a large ligand, or was on Mo or a compound."], "this_network": {"fragments": 83, "steps": {"with a saddle": 116, "with no saddle on their lowest proposed path": 3, "with an estimated top": 2, "dropped, since a fragment of theirs falls apart by itself": 2}, "layers": 18}, "how_steps_are_given": "Each functional's list is the reaction energy and the barrier (electronic, in eV), and log10 of the rate constant per second at 200, 300 and 400 °C. All are for the bare face, and count from reactants that lie apart, so crowding changes them. A rate is the constant times each reactant's coverage, and a landing's is for one site at its dose's pressure. The bonds and the prefactor are rev-vdW-DF2's, and the prefactor goes with the electronic barrier at 300 °C. The lists of fastest steps rank only scissions, chosen transfers and desorption, and not additions or most other reverse steps, which may be faster.", "cycle": {"simulation": "rev-vdW-DF2's at 300 °C", "outcome": "self-limited growth, off the film's composition, with solid C favoured", "its last cycle's balance for each Co atom, to two figures, without traces but with side reactions, which an endless supply of gas can make huge": "CoCp(CO)2(g) + 1.1 SiHCl3(g) + 1.6 H2(g) → 0.99 CoSi(s) + 0.94 CpH(g) + 0.058 SiCl2(g) + 0.054 C2H4(g) + 0.073 C2H2(g) + 2 CO(g) + 3.1 HCl(g)", "route": "One closed route along that cycle's net flows, for one unit of CoSi. Others run beside it, so its net reaction needn't be the balance.", "net": {"reaction": "CoCp(CO)2(g) + SiHCl3(g) + 3/2 H2(g) → CoSi(s) + CpH(g) + 2 CO(g) + 3 HCl(g)", "electronic energy, and free energy at 200, 300 and 400 °C with each gas at 1 bar, in eV": {"rev-vdW-DF2": [2.78, 0.99, 0.62, 0.27], "r²SCAN+rVV10": [3.02, 1.23, 0.87, 0.51], "optB88-vdW": [3.02, 1.23, 0.87, 0.51], "RPBE": [2.52, 0.73, 0.37, 0.02]}, "agreement": "The functionals agree on the sign at 300 °C, where they differ by up to 0.50 eV, or 73% of its mean size.", "by_other_methods": {"about": "Enthalpy at 298 K, partly from measurement. The gases and the solid's free atoms are in each method, in Gaussians, with rev-vdW-DF2's vibrations. The atoms condense by their elements' measured enthalpies of sublimation (CRC Handbook, 2000), and a compound forms from its elements in rev-vdW-DF2. It has no spin–orbit coupling, whose lowering of a heavy atom would put deposition further downhill. No rate or simulation uses it. Against the tabulated enthalpies of 12 reductions of gaseous halides and oxides by H₂, the mean absolute error was 0.46 eV (20% of the mean size) in ωB97M-V, 0.55 (23%) in ωB97M(2) and 0.35 (15%) in CCSD(T). So ωB97M-V missed our pass mark (0.5 eV and 15%). On the 26 reactions by which the slabs' methods were checked, the mean absolute error was 0.72 eV (21% of the mean size) in ωB97M-V, 0.85 (25%) in ωB97M(2) and 0.32 (9.4%) in CCSD(T). On the 3 that burn ligands, the mean absolute error was 1.68 eV (2.7% of the mean size) in ωB97M-V, 1.68 (2.7%) in ωB97M(2) and 0.32 (2.1%) in CCSD(T) (on the 1 that gave a value). No scored case had Rh or Ir. The double hybrid ωB97M(2) can break down on Ni and Co complexes: it gives 4.0 eV for Ni(CO)4 → Ni + 4 CO, over twice CCSD(T)'s 1.9. No scored case had Co.", "enthalpy_at_25_°C_eV": {"ωB97M-V": 0.96, "ωB97M(2)": 3.97}}}, "doses": [{"dose": "CoCp(CO)2", "sum": "CoCp(CO)2(g) + Si* → CoSi(s) + cyclo[CCCHCHCH]* + 2 CO(g) + H2(g)", "steps": [{"step": "CoCp(CO)2(g) → CoCp(CO)2*", "rev-vdW-DF2": [-1.32, 0.0, 3.8, 3.7, 3.7], "r²SCAN+rVV10": [-1.62, 0.0, 3.8, 3.7, 3.7], "optB88-vdW": [-1.33, 0.0, 3.8, 3.7, 3.7], "RPBE": [0.05, 0.05, -2.9, -2.6, -2.3]}, {"step": "CoCp(CO)2* → Co(CO)2* + (Cp)*", "note": "Its top is the highest of several saddles.", "rev-vdW-DF2": [-0.91, 0.69, 6.7, 7.9, 8.7], "r²SCAN+rVV10": [-1.05, 0.84, 5.1, 6.5, 7.5], "optB88-vdW": [-0.71, 0.72, 6.3, 7.5, 8.4], "RPBE": [-0.79, 0.81, 5.4, 6.8, 7.7], "bonds_at_the_saddle": "Co–C 2.05 Å", "log10_prefactor": 13.9}, {"step": "(Cp)* → cyclo[CCHCHCHCH]* + H*", "rev-vdW-DF2": [-0.11, 0.85, 5.9, 7.3, 8.3], "r²SCAN+rVV10": [-0.14, 0.95, 4.9, 6.4, 7.6], "optB88-vdW": [-0.13, 0.81, 6.3, 7.7, 8.6], "RPBE": [-0.15, 0.66, 7.9, 9.0, 9.7], "bonds_at_the_saddle": "C–H 1.58 Å", "log10_prefactor": 14.8}, {"step": "cyclo[CCHCHCHCH]* → cyclo[CCCHCHCH]* + H*", "rev-vdW-DF2": [0.09, 1.04, 3.2, 4.9, 6.1], "r²SCAN+rVV10": [0.01, 1.05, 3.1, 4.8, 6.0], "optB88-vdW": [0.13, 1.12, 2.4, 4.2, 5.5], "RPBE": [0.18, 1.0, 3.7, 5.3, 6.4], "bonds_at_the_saddle": "C–H 1.66 Å", "log10_prefactor": 14.1}, {"step": "Co(CO)2* → Co(CO)* + CO*", "rev-vdW-DF2": [-0.4, 0.05, 12.1, 12.2, 12.3], "r²SCAN+rVV10": [-0.49, 0.02, 12.4, 12.5, 12.5], "optB88-vdW": [-0.44, 0.04, 12.3, 12.4, 12.4], "RPBE": [-0.55, 0.03, 12.4, 12.5, 12.5], "bonds_at_the_saddle": "Co–C 2.34 Å", "log10_prefactor": 12.7}, {"step": "Co(CO)* → Co* + CO*", "rev-vdW-DF2": [0.49, 1.57, -4.2, -1.3, 0.8], "r²SCAN+rVV10": [0.19, 1.36, -1.9, 0.6, 2.4], "optB88-vdW": [0.54, 1.58, -4.2, -1.3, 0.7], "RPBE": [0.53, 1.61, -4.5, -1.6, 0.5], "bonds_at_the_saddle": "Co–C 4.01 Å", "log10_prefactor": 12.5}, {"step": "CO* → CO(g)", "times": "2", "rev-vdW-DF2": [1.53, 1.53, 0.5, 3.1, 5.0], "r²SCAN+rVV10": [1.75, 1.75, -1.9, 1.2, 3.3], "optB88-vdW": [1.45, 1.45, 1.3, 3.9, 5.6], "RPBE": [1.16, 1.16, 4.4, 6.4, 7.7], "log10_prefactor": 16.6}, {"step": "2 H* → H2*", "rev-vdW-DF2": [0.66, 1.22, 1.5, 3.9, 5.5], "r²SCAN+rVV10": [0.96, 1.37, -0.1, 2.6, 4.4], "optB88-vdW": [0.55, 1.17, 2.0, 4.3, 5.9], "RPBE": [0.55, 1.21, 1.6, 3.9, 5.6], "bonds_at_the_saddle": "H–H 0.77 Å", "log10_prefactor": 14.6}, {"step": "H2* → H2(g)", "rev-vdW-DF2": [0.05, 0.05, 11.2, 11.2, 11.1], "r²SCAN+rVV10": [0.04, 0.04, 11.3, 11.3, 11.2], "optB88-vdW": [0.06, 0.06, 11.1, 11.1, 11.0], "RPBE": [-0.01, 0.0, 11.9, 11.7, 11.6], "log10_prefactor": 11.6}, {"step": "Co* → Co(s)", "reaction_energy_eV": {"rev-vdW-DF2": 0.24, "r²SCAN+rVV10": 0.29, "optB88-vdW": 0.21, "RPBE": 0.38}}, {"step": "1/2 Co(s) + Si* → 1/2 CoSi2(s)", "times": "2", "reaction_energy_eV": {"rev-vdW-DF2": -0.63, "r²SCAN+rVV10": -0.51, "optB88-vdW": -0.66, "RPBE": -0.47}}, {"step": "CoSi2(s) → CoSi(s) + Si*", "reaction_energy_eV": {"rev-vdW-DF2": 0.13, "r²SCAN+rVV10": 0.12, "optB88-vdW": 0.24, "RPBE": -0.01}}]}, {"dose": "SiHCl3", "sum": "SiHCl3(g) → HCl(g) + SiCl* + Cl*", "steps": [{"step": "SiHCl3(g) → SiHCl3*", "rev-vdW-DF2": [-0.39, 0.0, 4.8, 4.8, 4.7], "r²SCAN+rVV10": [-0.41, 0.0, 4.8, 4.8, 4.8], "optB88-vdW": [-0.5, 0.0, 4.8, 4.8, 4.8], "RPBE": [0.22, 0.22, -1.1, -0.4, 0.1]}, {"step": "SiHCl3* → SiCl3* + H*", "rev-vdW-DF2": [-1.03, 0.6, 6.7, 7.7, 8.4], "r²SCAN+rVV10": [-1.23, 0.54, 7.3, 8.2, 8.8], "optB88-vdW": [-0.86, 0.7, 5.7, 6.8, 7.7], "RPBE": [-0.66, 0.72, 5.4, 6.6, 7.5], "bonds_at_the_saddle": "Si–H 1.65 Å", "log10_prefactor": 13.0}, {"step": "SiCl3* → SiCl2* + Cl*", "rev-vdW-DF2": [0.09, 0.36, 9.0, 9.6, 10.1], "r²SCAN+rVV10": [-0.09, 0.31, 9.5, 10.1, 10.5], "optB88-vdW": [0.15, 0.39, 8.6, 9.3, 9.8], "RPBE": [0.08, 0.38, 8.8, 9.5, 10.0], "bonds_at_the_saddle": "Cl–Si 2.86 Å", "log10_prefactor": 12.8}, {"step": "SiCl2* → SiCl* + Cl*", "rev-vdW-DF2": [0.04, 0.71, 5.3, 6.7, 7.6], "r²SCAN+rVV10": [-0.22, 0.8, 4.4, 5.9, 6.9], "optB88-vdW": [0.2, 0.73, 5.2, 6.5, 7.5], "RPBE": [-0.05, 0.77, 4.8, 6.2, 7.2], "bonds_at_the_saddle": "Si–Cl 2.74 Å", "log10_prefactor": 12.9}, {"step": "Cl* + H* → HCl*", "rev-vdW-DF2": [1.07, 1.29, 0.7, 3.0, 4.7], "r²SCAN+rVV10": [1.38, 1.6, -2.5, 0.3, 2.4], "optB88-vdW": [1.01, 1.28, 0.9, 3.1, 4.8], "RPBE": [0.81, 1.18, 1.9, 4.0, 5.5], "bonds_at_the_saddle": "Cl–H 1.49 Å", "log10_prefactor": 14.4}, {"step": "HCl* → HCl(g)", "rev-vdW-DF2": [0.22, 0.22, 12.0, 12.2, 12.4], "r²SCAN+rVV10": [0.22, 0.22, 12.0, 12.3, 12.4], "optB88-vdW": [0.25, 0.25, 11.6, 12.0, 12.2], "RPBE": [0.0, 0.0, 13.0, 13.1, 13.1], "log10_prefactor": 14.2}]}, {"dose": "H2", "sum": "cyclo[CCCHCHCH]* + 5/2 H2(g) + SiCl* + Cl* → CpH(g) + 2 HCl(g) + Si*", "steps": [{"step": "H2(g) → H2*", "times": "5/2", "rev-vdW-DF2": [-0.05, 0.0, 5.8, 5.7, 5.7], "r²SCAN+rVV10": [-0.04, 0.0, 5.8, 5.7, 5.7], "optB88-vdW": [-0.06, 0.0, 5.8, 5.7, 5.7], "RPBE": [0.01, 0.01, 5.8, 5.7, 5.7]}, {"step": "SiCl* → Cl* + Si*", "rev-vdW-DF2": [0.26, 0.64, 6.3, 7.5, 8.3], "r²SCAN+rVV10": [0.38, 0.96, 2.9, 4.7, 6.0], "optB88-vdW": [0.25, 0.52, 7.6, 8.6, 9.2], "RPBE": [0.49, 0.93, 3.3, 5.0, 6.2], "bonds_at_the_saddle": "Si–Cl 3.12 Å", "log10_prefactor": 13.2}, {"step": "H2* → 2 H*", "times": "5/2", "rev-vdW-DF2": [-0.66, 0.56, 5.0, 6.0, 6.7], "r²SCAN+rVV10": [-0.96, 0.4, 6.6, 7.4, 7.9], "optB88-vdW": [-0.55, 0.62, 4.4, 5.5, 6.3], "RPBE": [-0.55, 0.66, 4.0, 5.1, 6.0], "bonds_at_the_saddle": "H–H 0.77 Å", "log10_prefactor": 10.9}, {"step": "cyclo[CCCHCHCH]* + H* → cyclo[CCHCHCHCH]*", "rev-vdW-DF2": [-0.09, 0.96, 3.5, 5.3, 6.5], "r²SCAN+rVV10": [-0.01, 1.04, 2.6, 4.6, 5.9], "optB88-vdW": [-0.13, 0.99, 3.2, 5.0, 6.3], "RPBE": [-0.18, 0.82, 5.0, 6.5, 7.6], "bonds_at_the_saddle": "C–H 1.66 Å", "log10_prefactor": 13.7}, {"step": "cyclo[CCHCHCHCH]* + H* → (Cp)*", "rev-vdW-DF2": [0.11, 0.96, 3.4, 5.2, 6.4], "r²SCAN+rVV10": [0.14, 1.09, 2.0, 4.0, 5.5], "optB88-vdW": [0.13, 0.95, 3.6, 5.3, 6.6], "RPBE": [0.15, 0.81, 5.0, 6.5, 7.6], "bonds_at_the_saddle": "C–H 1.58 Å", "log10_prefactor": 13.6}, {"step": "(Cp)* + H* → CpH*", "rev-vdW-DF2": [-0.12, 0.88, 4.7, 6.3, 7.4], "r²SCAN+rVV10": [-0.03, 1.13, 2.0, 4.1, 5.6], "optB88-vdW": [-0.14, 0.78, 5.8, 7.2, 8.2], "RPBE": [-0.04, 0.67, 6.9, 8.2, 9.0], "bonds_at_the_saddle": "C–H 1.36 Å", "log10_prefactor": 14.1}, {"step": "CpH* → CpH(g)", "rev-vdW-DF2": [1.07, 1.07, 7.9, 9.7, 11.0], "r²SCAN+rVV10": [1.39, 1.39, 4.5, 6.9, 8.6], "optB88-vdW": [0.95, 0.95, 9.1, 10.8, 11.9], "RPBE": [-0.15, 0.0, 13.0, 13.1, 13.1], "log10_prefactor": 19.2}, {"step": "Cl* + H* → HCl*", "times": "2", "values": "as above"}, {"step": "HCl* → HCl(g)", "times": "2", "values": "as above"}]}]}, "competing_reactions": {"fastest_steps_of_each_reactant_and_ligand": {"CoCp(CO)2*": [{"step": "CoCp(CO)2* → Co(CO)2* + (Cp)*", "values": "as above"}, {"step": "CoCp(CO)2* → CoCp(CO)2(g)", "rev-vdW-DF2": [1.32, 1.32, 5.0, 7.3, 8.9], "r²SCAN+rVV10": [1.62, 1.62, 1.8, 4.7, 6.6], "optB88-vdW": [1.33, 1.33, 5.0, 7.3, 8.9], "RPBE": [-0.05, 0.0, 13.0, 13.1, 13.1], "log10_prefactor": 18.9}, {"step": "CoCp(CO)2* → Co(cyclo[CCHCHCHCH])(CO)2* + H*", "rev-vdW-DF2": [-0.03, 0.79, 5.6, 6.8, 7.7], "r²SCAN+rVV10": [-0.16, 0.64, 7.2, 8.1, 8.8], "optB88-vdW": [0.01, 0.96, 3.8, 5.3, 6.4], "RPBE": [0.11, 1.02, 3.1, 4.8, 5.9], "bonds_at_the_saddle": "C–H 1.38 Å", "log10_prefactor": 13.8}], "SiHCl3*": [{"step": "SiHCl3* → SiHCl3(g)", "rev-vdW-DF2": [0.39, 0.39, 12.4, 12.9, 13.1], "r²SCAN+rVV10": [0.41, 0.41, 12.2, 12.7, 13.1], "optB88-vdW": [0.5, 0.5, 11.2, 11.9, 12.4], "RPBE": [-0.22, 0.0, 13.0, 13.1, 13.1], "log10_prefactor": 16.3}, {"step": "SiHCl3* → SiCl3* + H*", "values": "as above"}, {"step": "SiHCl3* → SiHCl2* + Cl*", "rev-vdW-DF2": [-0.77, 1.02, 1.5, 3.4, 4.7], "r²SCAN+rVV10": [-0.96, 1.0, 1.8, 3.7, 4.9], "optB88-vdW": [-0.62, 1.11, 0.6, 2.7, 4.1], "RPBE": [-0.36, 1.32, -1.6, 0.8, 2.5], "bonds_at_the_saddle": "Si–Cl 2.24 Å", "log10_prefactor": 12.4}], "H2*": [{"step": "H2* → H2(g)", "values": "as above"}, {"step": "H2* → 2 H*", "values": "as above"}], "(Cp)*": [{"step": "(Cp)* → cyclo[CCHCHCHCH]* + H*", "values": "as above"}, {"step": "(Cp)* → CHCHCHCHCH*", "rev-vdW-DF2": [-0.07, 0.92, 3.6, 5.2, 6.3], "r²SCAN+rVV10": [-0.16, 0.93, 3.4, 5.1, 6.2], "optB88-vdW": [-0.09, 0.93, 3.5, 5.1, 6.2], "RPBE": [0.03, 1.0, 2.7, 4.5, 5.7], "bonds_at_the_saddle": "C–C 2.15 Å", "log10_prefactor": 13.2}], "CO*": [{"step": "CO* → CO(g)", "values": "as above"}, {"step": "CO* → C* + O*", "rev-vdW-DF2": [1.48, 2.15, -10.5, -6.6, -3.9], "r²SCAN+rVV10": [1.55, 2.27, -11.8, -7.7, -4.8], "optB88-vdW": [1.4, 2.08, -9.8, -6.0, -3.3], "RPBE": [1.83, 2.54, -14.7, -10.0, -6.8], "bonds_at_the_saddle": "C–O 1.89 Å", "log10_prefactor": 12.3}]}, "the_precursor_alone": {"about": "One dose and purge of the precursor on the clean face at 400 °C, in rev-vdW-DF2's simulation.", "gases_given_off_less_taken_up_per_nm2": {"CO(g)": 7.3, "CoCp(CO)2(g)": -3.6, "H2(g)": 3.6, "C2H2(g)": 0.11, "CpH(g)": 0.012}, "left_on_each_nm2": {"cyclo[CCCHCHCH]*": 3.6, "Si*": 1.3}, "one_of_its_routes": "CoSi2(s) + CoCp(CO)2(g) → 2 CoSi(s) + cyclo[CCCHCHCH]* + 2 CO(g) + H2(g)", "steps": [{"step": "CoCp(CO)2(g) → CoCp(CO)2*", "values": "as above"}, {"step": "CoCp(CO)2* → Co(CO)2* + (Cp)*", "values": "as above"}, {"step": "(Cp)* → cyclo[CCHCHCHCH]* + H*", "values": "as above"}, {"step": "cyclo[CCHCHCHCH]* → cyclo[CCCHCHCH]* + H*", "values": "as above"}, {"step": "Co(CO)2* → Co(CO)* + CO*", "values": "as above"}, {"step": "Co(CO)* → Co* + CO*", "values": "as above"}, {"step": "CO* → CO(g)", "times": "2", "values": "as above"}, {"step": "2 H* → H2*", "values": "as above"}, {"step": "H2* → H2(g)", "values": "as above"}, {"step": "Co* → Co(s)", "values": "as above"}, {"step": "CoSi2(s) → CoSi(s) + Si*", "times": "2", "values": "as above"}, {"step": "1/2 Co(s) + Si* → 1/2 CoSi2(s)", "times": "2", "values": "as above"}]}, "by_thermodynamics": {"about": "Each reactant's most favourable overall reaction by itself or with the film, whatever its rate, among the calculated solids and this network's gases, by rev-vdW-DF2's free energy at 300 °C.", "CoCp(CO)2": {"reaction": "9 CoSi2(s) + CoCp(CO)2(g) → 10 CoSi(s) + SiO2(s) + 7 SiC(s) + 5/2 H2(g)", "electronic energy, and free energy at 200, 300 and 400 °C with each gas at 1 bar, in eV": {"rev-vdW-DF2": [-9.93, -10.2, -10.16, -10.11], "r²SCAN+rVV10": [-10.56, -10.84, -10.8, -10.74], "optB88-vdW": [-10.26, -10.53, -10.5, -10.44], "RPBE": [-6.83, -7.1, -7.07, -7.01]}, "agreement": "The functionals agree on the sign at 300 °C, where they differ by up to 3.73 eV, or 39% of its mean size."}, "SiHCl3": {"reaction": "SiHCl3(g) → 1/4 Si(s) + 3/4 SiCl4(g) + 1/2 H2(g)", "electronic energy, and free energy at 200, 300 and 400 °C with each gas at 1 bar, in eV": {"rev-vdW-DF2": [-0.01, -0.08, -0.09, -0.1], "r²SCAN+rVV10": [0.0, -0.07, -0.08, -0.09], "optB88-vdW": [0.0, -0.06, -0.07, -0.09], "RPBE": [0.08, 0.01, 0.0, -0.01]}, "agreement": "The functionals disagree on the sign at 300 °C, where they differ by up to 0.09 eV."}, "H2": "none"}, "decomposition_in_the_gas": {"method": "Single points in Gaussian bases in our DFT code, on PBE0-D3(BJ) structures, for the single steps that a search with the learned potential OrbMol-v2 found likeliest. Saddles have transition-state theory's rates, and bonds that break without one a ceiling, from rejoining at every collision. The rates are for 10 Pa of the vapour in 100 Pa of N2, and are forward ones alone, so less is lost where the products rejoin. Surfaces, chains and routes of several steps aren't counted, and can be far faster. Against 5 measured rates of silanes' and aluminium alkyls' eliminations at high pressure, the rates were off by a mean factor of 18.1 in ωB97M-V, 19.8 in PBE0-D3(BJ) and 86.0 in r²SCAN-D4. As free-energy barriers, in ωB97M-V, 8 differences between them of over 0.2 eV (0.68 on average) were 29% off, and 100% had the right sign. So ωB97M-V missed our pass mark (tenfold, with differences under 50% off and 85% right in sign). No transition metal's rate was checked, nor the slowing at low pressure. These rates aren't in the simulation.", "CoCp(CO)2": {"fastest_at_400_°C": "CoCp(CO)2 → CoCp(CO) + CO", "doubts": ["Some of these results are doubtful; see the notes after them."], "log10 of a ceiling on the calculated channels' forward rate per second at 200, 300 and 400 °C": {"ωB97M-V": [4.1, 5.4, 6.0], "PBE0-D3(BJ)": [2.8, 4.5, 5.5], "r²SCAN-D4": [-2.6, 1.0, 3.4], "ωB97M(2)": [-14.5, -8.8, -4.8], "CCSD(T)": [-1.1, 2.2, 4.2]}, "notes_on_the_results": {"doubts": ["The fastest channel, CoCp(CO)2 → CoCp(CO) + CO, needs a change of spin, so its real rate may be lower by many powers of ten.", "ωB97M-V's energy of CoCp(CO)2 → CoCp(CO) + CO is 66 kJ/mol below CCSD(T)'s 187 (both electronic), so the main value is unsure.", "The energy of CoCp(CO)2 → CoCp(CO) + CO by ωB97M(2) lies 108 kJ/mol outside the other functionals' 121 to 201 (all electronic). Either side may be wrong."]}}, "SiHCl3": {"fastest_at_400_°C": "SiHCl3 → SiCl2 + HCl", "log10 of the calculated channels' forward rate per second at 200, 300 and 400 °C": {"ωB97M-V": [-18.0, -12.5, -8.6], "PBE0-D3(BJ)": [-16.2, -11.0, -7.4], "r²SCAN-D4": [-15.6, -10.5, -7.0], "ωB97M(2)": [-18.8, -13.1, -9.2], "CCSD(T)": [-18.4, -12.8, -8.9]}}, "H2": {"fastest_at_400_°C": "H2 → 2 H", "log10 of a ceiling on the calculated channels' forward rate per second at 200, 300 and 400 °C": {"ωB97M-V": [-39.8, -31.6, -25.8], "PBE0-D3(BJ)": [-38.0, -30.1, -24.5], "r²SCAN-D4": [-39.4, -31.3, -25.6], "ωB97M(2)": [-39.8, -31.6, -25.8], "CCSD(T)": [-40.2, -31.9, -26.1]}}}}, "simulated_growth": {"about": "Simulated every 25 °C. Growth is the metal's atoms a nm² in the last cycle, and counts from 0.15. It's unlimited, as in chemical vapour deposition, if it's over 30 or if a dose of the precursor by itself still deposits over a quarter as much after 200 to 1,900 s of it, on the shared steps, which lack any traps or routes that this cycle's add. That deposit may then still be changing, by tenfold or more. What one reactant deposits otherwise is named at about that share, and etching is a net loss of the metal. Such rates assume an endless supply of gas. Self-limited growth needn't be saturated, since the cycle may clear the residues that stop a reactant by itself. A window is where growth is self-limited, the metal's share of the deposit is within 9 at.% of the film's, the precursor doesn't go on depositing with its residues, and no foreign solid is named. One is named only if it's favoured at the end of every dose (in unlimited growth, of the precursor's), among the elements and the incomplete set of compounds, nearly all binary, that were calculated. The face also has to hold over one atom a nm² of each of its foreign elements, even if only in whole ligands, so a solid may be favoured within a window too. Of several, the one that gains most for each of its atoms is named, though another may be more stable. Here the precursor by itself gets up to 2,900 s, which end in up to 600 doses of 2 s. Wherever growth passed those tests as self-limited, up to five cycles were also run with the precursor's dose 100 times as long, and likewise with that of any co-reactant with Al or Zn. The precursor's part of a deposit is its metal, and that co-reactant's is all the rest. Unless that part was then under 4.5 atoms a nm², or under 7.5 times the usual growth, whole runs followed with the dose 10 and 100 times as long, and one that swings gives its mean. A rise from one length to the next is steep if each usual dose's length adds over 0.15 atoms a nm², and over a quarter of the usual growth. Growth doesn't count as self-limited where that part passes 45 atoms a nm² (80 for the precursor on a metal, with a co-reactant of Si or B, or with one of Al or Zn where the precursor alone deposits under 0.15) with or after a steep rise, even if it then levels off. Where the hundredfold dose gave under 45, but over 13.5 and over 22.5 times the usual growth, a dose 1,000 times as long was run too, which counts only if its own rise is steep. All those runs start from the clean face, which a longer dose can poison sooner, so a rise can be missed. The amounts are given up to 400 °C, and not for the further runs. All four functionals put every checked deposition from a halide, a carbonyl or RuO4 too far uphill, by about half of its enthalpy's mean size, so a lack of growth, or etching, may be false even where they agree.", "doubt": "Any metal from the precursor by itself grows at this compound face's rates, though it would soon cover the face, so such growth may be false. The precursor's carbon has no sink in the model's main runs, so any that stays shuts the face, and limits the growth by assumption. A lack of deposition by the precursor alone, or a window's upper end, is therefore no sign that it's stable. In the other limit, if its carbon can also become graphite with no barrier, which may be too easy, the precursor alone first goes on depositing at 375 °C in rev-vdW-DF2. Only bare C atoms and chains become graphite, so any other fragments can jam the face, and delay that by over 100 K. Near or below the simulated amounts of Cl*, DFT's layers rebuild the face or react, so their saturation is unsure, and a real face may go on reacting.", "rev-vdW-DF2": {"outcomes": {"50 °C": "no growth of CoSi2", "75 to 125 °C": "no growth of CoSi2, with solid SiO2 favoured", "150 to 175 °C": "no growth of CoSi2, with solid C favoured", "200 to 300 °C": "self-limited growth, off the film's composition, with solid C favoured", "325 to 550 °C": "self-limited growth, off the film's composition", "575 to 650 °C": "self-limited growth, off the film's composition; the precursor by itself deposits more if its residues can form Co3C (which is unstable to its elements at 300 °C, and so stands for an impure film)"}, "°C": [100, 150, 200, 250, 300, 350, 400], "Co in a cycle": [0, 0.018, 0.28, 1.9, 2.5, 3.0, 3.4], "Si in a cycle": [0, -0.0063, 0.28, 1.9, 2.6, 3.0, 3.4], "Co from the precursor alone, with no sink for its carbon": [0, 0, 0, 0, 0, 0, 0], "Co from the precursor alone, if its residues can form solids, and its carbon graphite, with no barrier": [0, 0, 0, 0, 0, 0.094, 1.3], "still_changing_in_the_last_cycle": "150 °C", "C left in broken ligands by its first dose": [17, 15, 12, 11, 13, 15, 18], "at_175_°C_where_the_cycles_give_no_growth": {"left_on_each_nm2": {"Cl*": 7.7, "Co(Cp)*": 2.4, "H*": 0.26, "C2H2*": 0.19}, "most_limiting_step": "Cl* + H* → HCl*, in the dose and purge of H2. Its barrier on the bare face is 1.29 eV. Made ten times faster both ways, it raises the growth a few cycles later from 0.072 to 0.13, the most of 15 tried that pile up no residue. Over the last 20 of 200 more cycles the mean growth is 0.13 with that haste, and 0.072 without."}}, "r²SCAN+rVV10": {"outcomes": {"50 °C": "no growth of CoSi2", "75 to 100 °C": "no growth of CoSi2, with solid SiO2 favoured", "125 to 250 °C": "no growth of CoSi2, with solid C favoured", "275 to 475 °C": "self-limited growth, off the film's composition, with solid C favoured", "500 to 525 °C": "self-limited growth, off the film's composition", "550 to 625 °C": "self-limited growth, off the film's composition; the precursor by itself deposits more if its residues can form Co3C (which is unstable to its elements at 300 °C, and so stands for an impure film)", "650 °C": "self-limited growth, off the film's composition; a dose converts or removes nearly all of the main solid within reach, so the amounts may depend on that assumed depth; the precursor by itself deposits more if its residues can form Co3C (which is unstable to its elements at 300 °C, and so stands for an impure film)"}, "°C": [100, 150, 200, 250, 300, 350, 400], "Co in a cycle": [0, 0.01, 0, 0.061, 0.7, 2.6, 2.9], "Si in a cycle": [0, 0.0053, 0, 0.061, 0.7, 2.6, 2.8], "Co from the precursor alone, with no sink for its carbon": [0, 0, 0, 0, 0, 0, 0], "Co from the precursor alone, if its residues can form solids, and its carbon graphite, with no barrier": [0, 0, 0, 0, 0.0055, 0.22, 2.5], "still_changing_in_the_last_cycle": "175 °C", "earlier_cycles_that_did_grow_where_the_last_doesn't,_if_ten_or_more": {"200 °C": 23}, "C left in broken ligands by its first dose": [11, 12, 16, 19, 24, 22, 19], "at_250_°C_where_the_cycles_give_no_growth": {"left_on_each_nm2": {"Cl*": 7.9, "Co(Cp)*": 2.6, "Co*": 1.2, "H*": 0.098}, "most_limiting_step": "Cl* + H* → HCl*, in the dose and purge of H2. Its barrier on the bare face is 1.60 eV. Made ten times faster both ways, it raises the growth a few cycles later from 0.061 to 0.5, the most of 25 tried that pile up no residue. Over the last 20 of 200 more cycles the mean growth is 0.51 with that haste, and 0.061 without."}}, "optB88-vdW": {"outcomes": {"50 to 75 °C": "no growth of CoSi2", "100 °C": "no growth of CoSi2, with solid SiO2 favoured", "125 to 200 °C": "no growth of CoSi2, with solid C favoured", "225 to 425 °C": "self-limited growth, off the film's composition, with solid C favoured", "450 to 575 °C": "self-limited growth, off the film's composition", "600 to 650 °C": "self-limited growth, off the film's composition; the precursor by itself deposits more if its residues can form Co3C (which is unstable to its elements at 300 °C, and so stands for an impure film)"}, "°C": [100, 150, 200, 250, 300, 350, 400], "Co in a cycle": [0, 0, 0.07, 0.8, 2.1, 2.6, 3.2], "Si in a cycle": [0.0088, 0, 0.07, 0.8, 2.2, 2.6, 3.2], "Co from the precursor alone, with no sink for its carbon": [0, 0, 0, 0, 0, 0, 0], "Co from the precursor alone, if its residues can form solids, and its carbon graphite, with no barrier": [0, 0, 0, 0, 0.0053, 0.24, 2.6], "still_changing_in_the_last_cycle": "125 °C", "earlier_cycles_that_did_grow_where_the_last_doesn't,_if_ten_or_more": {"150 °C": 19}, "C left in broken ligands by its first dose": [19, 14, 12, 11, 11, 15, 18], "at_200_°C_where_the_cycles_give_no_growth": {"left_on_each_nm2": {"Cl*": 7.9, "Co(Cp)*": 2.4, "Co*": 0.33, "Co(CO)*": 0.26}, "most_limiting_step": "Cl* + H* → HCl*, in the dose and purge of H2. Its barrier on the bare face is 1.28 eV. Made ten times faster both ways, it raises the growth a few cycles later from 0.07 to 0.58, the most of 9 tried that pile up no residue. Over the last 20 of 200 more cycles the mean growth is 0.58 with that haste, and 0.07 without."}}, "RPBE": {"outcomes": {"50 to 650 °C": "no growth of CoSi2"}, "°C": [100, 150, 200, 250, 300, 350, 400], "Co in a cycle": [0, 0, 0, 0, 0, 0, 0], "Si in a cycle": [0, 0, 0, 0, 0, 0, 0], "Co from the precursor alone, with no sink for its carbon": [0, 0, 0, 0, 0, 0, 0], "Co from the precursor alone, if its residues can form solids, and its carbon graphite, with no barrier": [0, 0, 0, 0, 0, 0, 0], "C left in broken ligands by its first dose": [0, 0, 0, 0, 0, 0, 0], "at_400_°C_where_the_cycles_give_no_growth": {"left_on_each_nm2": {"Si*": 7.3}, "most_limiting_step": "CoCp(CO)2* → Co(CO)2* + (Cp)*, in the dose and purge of CoCp(CO)2. Its barrier on the bare face is 0.81 eV. Made ten times faster both ways, it raises the growth a few cycles later from 5.5e-07 to 5.3e-06, the most of 24 tried that pile up no residue. Over the last 20 of 200 more cycles the mean growth is 5.3e-06 with that haste, and 5.5e-07 without."}}, "rev-vdW-DF2, if every adsorbate crowds every other": {"50 to 75 °C": "no growth of CoSi2", "100 to 375 °C": "no growth of CoSi2, with solid C favoured", "400 to 475 °C": "self-limited growth, off the film's composition, with solid C favoured", "500 to 575 °C": "self-limited growth, off the film's composition; the precursor by itself deposits more if its residues can form Co3C (which is unstable to its elements at 300 °C, and so stands for an impure film)", "600 to 650 °C": "growth, off the film's composition; the deposit rises steeply with a longer dose of CoCp(CO)2, to several layers; the precursor by itself deposits more if its residues can form Co3C (which is unstable to its elements at 300 °C, and so stands for an impure film)"}, "rev-vdW-DF2, if a metal atom can join or leave the film with one halogen, as at a kink": {"50 °C": "no growth of CoSi2", "75 to 125 °C": "no growth of CoSi2, with solid SiO2 favoured", "150 to 175 °C": "no growth of CoSi2, with solid C favoured", "200 to 300 °C": "self-limited growth, off the film's composition, with solid C favoured", "325 to 550 °C": "self-limited growth, off the film's composition", "575 to 650 °C": "self-limited growth, off the film's composition; the precursor by itself deposits more if its residues can form Co3C (which is unstable to its elements at 300 °C, and so stands for an impure film)"}}, "one_simulated_cycle": {"about": "Cycle 83 of rev-vdW-DF2's simulation at 300 °C, on each nm². Only the largest amounts are given.", "doses": [{"dose": "CoCp(CO)2", "gases_given_off_less_taken_up": {"CO(g)": 4.1, "CoCp(CO)2(g)": -2.5, "H2(g)": 2.5, "C2H2(g)": 0.18, "CpH(g)": 0.051}, "left_after_its_purge": {"cyclo[CCCHCHCH]*": 2.6, "Si*": 1.6, "Co(CO)*": 1.0, "C2H2*": 0.068}, "change_in_solids": {"CoSi(s)": 1.5, "CoSi2(s)": -0.02}}, {"dose": "SiHCl3", "gases_given_off_less_taken_up": {"SiHCl3(g)": -2.7, "H2(g)": 0.92, "HCl(g)": 0.9, "CO(g)": 0.63, "SiCl2(g)": 0.14, "C2H2(g)": 0.0057}, "left_after_its_purge": {"Cl*": 5.7, "cyclo[CCCHCHCH]*": 2.6, "Si*": 2.1, "SiCl*": 1.2, "Co(CO)*": 0.39}, "change_in_solids": {"CoSi(s)": 0.56, "CoSi2(s)": 0.075}}, {"dose": "H2", "gases_given_off_less_taken_up": {"H2(g)": -7.4, "HCl(g)": 7.0, "CpH(g)": 2.3, "CO(g)": 0.39, "C2H4(g)": 0.14, "CH3CHCH2(g)": 0.058}, "left_after_its_purge": {"Si*": 3.0, "C2H2*": 0.24, "cyclo[CCCHCHCH]*": 0.14}, "change_in_solids": {"CoSi(s)": 0.42, "CoSi2(s)": -0.027}}]}, "simulated_window_up_to_400_°C": {"rev-vdW-DF2": "none", "r²SCAN+rVV10": "none", "optB88-vdW": "none", "RPBE": "none", "agreement": "No functional has one.", "rev-vdW-DF2, if every adsorbate crowds every other": "none", "rev-vdW-DF2, if a metal atom can join or leave the film with one halogen, as at a kink": "none", "self-limited growth, without the window's other conditions": {"rev-vdW-DF2": "200 to 400 °C", "r²SCAN+rVV10": "275 to 400 °C", "optB88-vdW": "225 to 400 °C", "RPBE": "none"}}}